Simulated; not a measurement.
{"formula": "Ge2P2S6", "space_group": "Pc", "property": "large polarons", "method": {"name": "r²SCAN+rVV10, by Fröhlich's model and Feynman's solution of it, from the band masses, the Born charges and the vibrations at Γ, with the response to a field in r²SCAN", "program": "dft", "known_error": "In our tests on six simple semiconductors and halides, the electrons' coupling lay within 20% of the value that follows from measurements in five (listed by Devreese, arXiv:cond-mat/0004497) and was half of it in CuCl (whose measured phonon we took from memory), and holes, edges of d or f bands and compounds of Pb, Bi or Po weren't tested."}, "notes": ["Masses are in electron masses, at the polar phonons' energy from each band edge, and α is the Fröhlich coupling. The model leaves out short-range forces, which can trap a carrier whatever its α.", "Here k is in the reciprocal vectors of the cell that is given.", "The remaining notes are on the crystal's structure and ground state.", "The gap in r²SCAN+rVV10 is typically 20 to 30% too narrow, by our tests."], "values": {"electron_frohlich_coupling": 1.7, "electron_polaron_binding_meV": 43, "electron_polaron_mass_m_e": 1.1, "hole_frohlich_coupling": 2.43, "hole_polaron_binding_meV": 62, "hole_polaron_mass_m_e": 2.5, "mean_longitudinal_polar_phonon_meV": 25}, "structure": {"cell": {"a": 6.398, "b": 7.442, "c": 11.456, "beta": 123.29}, "sites": [["Ge", "2a", 0, 0.0947, 0], ["Ge", "2a", 0.4294, 0.3554, 0.4645], ["P", "2a", 0.8321, 0.1365, 0.2346], ["P", "2a", 0.8292, 0.3556, 0.3659], ["S", "2a", 0.0524, 0.4567, 0.8591], ["S", "2a", 0.2018, 0.0715, 0.3388], ["S", "2a", 0.4757, 0.4519, 0.276], ["S", "2a", 0.649, 0.0689, 0.7574], ["S", "2a", 0.6759, 0.2262, 0.0384], ["S", "2a", 0.9667, 0.2328, 0.5529]], "relaxed_in": "r²SCAN+rVV10", "starting_structure": "a guess, made by putting other elements into another crystal's structure, and relaxing or resizing it with learned potentials"}, "ground_state": {"method": "r²SCAN+rVV10", "program": "dft", "energy_above_hull_meV_per_atom": 19, "magnetic_order": "none"}, "notes_on_the_results": {"notes": ["ε∞ is 6.33 and ε₀ is 13.4, and 1/ε∞ − 1/ε₀, as a mean over directions, is 0.0790. The longitudinal polar modes that screen most lie between 11 and 73 meV. One mean stands for them only roughly.", "Electrons, at a point near k = (0.5, 0.21, 0): the conductivity mass is 0.73, and α uses ⟨√m⟩² = 0.79. Summed over the polar modes, α is 1.70, and with a mean phonon of 25 meV the length √(ħ/2mω) is 14.0 Å. The polaron is bound by 43.1 meV, and its mass is 1.1. With the band's anisotropy, the coupling is taken to add to the polaron's mass as α = 1.97 would in a round band. By direction and band, the masses run from about 0.42 to 1.4 or more, so one mass stands for them only roughly.", "Holes, at the zone-boundary point k = (0.5, 0, 0): the conductivity mass is 1.4, and α uses ⟨√m⟩² = 1.6. Summed over the polar modes, α is 2.43, and with a mean phonon of 25 meV the length √(ħ/2mω) is 9.9 Å. The polaron is bound by 61.9 meV, and its mass is 2.5. With the band's anisotropy, the coupling is taken to add to the polaron's mass as α = 2.90 would in a round band. By direction and band, the masses run from about 0.90 to 5.1 or more, so one mass stands for them only roughly."]}, "run_times": {"this_property": ["r²SCAN+rVV10 finite-difference Γ-point phonons with their ground state (20 atoms, 36 k-points): 6.3 min on 16 vCPUs (Intel Xeon).", "r²SCAN DFPT permittivity and Born charges with their ground state (20 atoms, 36 k-points, further k-points of its own for the field's response): 48 s on 16 vCPUs (Intel Xeon).", "r²SCAN+rVV10 single point with band energies, 3 runs (20 atoms, 24 k-points): from 12 s (bands at 9 k-points) to 34 s (bands at 105 k-points) on 16 vCPUs, summing to 70 s.", "Together these used 2.2 vCPU-hours."]}}